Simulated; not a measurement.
{"formula": "InNbO4", "space_group": "P2/c", "property": "quasiparticle band gap", "method": {"name": "G₀W₀ from r²SCAN, without phonons or spin–orbit coupling, but for the values that name the coupling", "program": "dft", "known_error": "In our tests on 47 oxides of early transition metals, G₀W₀ from r²SCAN was nearly always too wide: by 0.3 eV on average against ten band gaps, and by 1.2 against 37 edges of absorption. With Ti, V or Cr that is probably partly because our basis is incomplete."}, "notes": ["For the gap with spin–orbit coupling, each band edge is moved as the coupling moves it in r²SCAN.", "Excitons absorb light below this gap: by some tens of meV in a covalent semiconductor, by up to several tenths of an eV in an oxide, and by 1 to 4 eV where molecular ions or separate groups, such as NO₂⁻ or VO₄³⁻, hold them.", "The DFT code gives the quasiparticle levels, and our own scripts extrapolate them in plane waves and k-points and interpolate them onto a denser mesh of k-points.", "Coordinates of k are in the reciprocal axes of the conventional cell."], "values": {"band_gap_eV": 5.06, "gap_type": "indirect", "valence_top_at": "near k = (0.31, 0, −0.26)", "conduction_bottom_at": "near k = (0.16, 0, 0.49)", "least_direct_gap_eV": 5.17, "least_direct_gap_at": "zone-boundary point k = (0, 0.5, 0)", "numerical_error_eV": 0.07, "quasiparticle_weight_at_valence_top": 0.75, "quasiparticle_weight_at_conduction_bottom": 0.8, "gap_between_the_same_states_in_r²SCAN_eV": 3.77, "gap_between_the_same_states_with_bare_exchange_eV": 14.1, "band_gap_with_spin_orbit_eV": 5.06, "least_direct_gap_with_spin_orbit_eV": 5.17}, "structure": {"cell": {"a": 4.859, "b": 5.797, "c": 5.153, "beta": 91.02}, "sites": [["In", "2e", 0, 0.1812, 0.25], ["Nb", "2f", 0.5, 0.6783, 0.25], ["O", "4g", 0.2404, 0.1188, 0.5985], ["O", "4g", 0.2851, 0.3974, 0.0615]], "relaxed_in": "r²SCAN", "starting_structure": "a measured one from the Crystallography Open Database"}, "ground_state": {"method": "r²SCAN", "program": "dft", "energy_above_hull_meV_per_atom": 0, "band_gap_eV": 3.77, "magnetic_order": "none"}, "notes_on_the_results": {"notes": ["On 32 k-points, with the screening and the empty bands cut off at 100 eV, G₀W₀'s gap is an unconverged 4.84 eV. Extrapolating the mesh, from 16 and 32 points, changes that by −0.01 eV. Extrapolating the basis, by runs with harder PAW files and cutoffs of up to 260 eV on a coarser mesh, and by a remainder that is fitted to higher cutoffs in small cells, changes it by +0.22 eV. An edge lies between the mesh's points, where the correction is interpolated. The numerical error is about ±0.07 eV, mostly from the basis.", "Spin–orbit coupling changes r²SCAN's gap by under 0.02 eV."]}, "run_times": {"this_property": ["G₀W₀@r²SCAN quasiparticle energies with their ground state, 6 runs (12 atoms): from 18 s (4 k-points, 380 bands, 100 eV screening cutoff) to 14 min (4 k-points, 1,440 bands, 260 eV screening cutoff) on 4 vCPUs (AMD EPYC), summing to 24 min.", "r²SCAN single point with band energies, 2 runs (12 atoms, 72 k-points): 5 s (bands at 9 k-points) and 5 s (bands at 4 k-points) on 4 vCPUs (AMD EPYC).", "r²SCAN+SOC single point with band energies (12 atoms, 72 k-points, with a search for the band edges): 2.9 min on 16 vCPUs (AMD EPYC).", "Together these used 2.4 vCPU-hours."]}}